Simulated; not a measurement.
{"formula": "SrNi", "space_group": "R-3m", "property": "Bader charges", "method": {"name": "r²SCAN+rVV10, with Bader's analysis of the density", "program": "our DFT code", "known_error": "In our tests on over 100 crystals, our DFT code's and VASP's mean charges of an element differed by 0.01 e in the median, and by about 0.3 e at most, in perchlorates, where our DFT code's match a calculation with all the electrons."}, "notes": ["A Bader charge is not an oxidation state: in a salt it's usually smaller, and in an alloy it also counts how the atoms share the space.", "Our own script averages the atoms' charges, and gives any maximum of the density on a bond between two like atoms of a non-metal or metalloid to those atoms.", "Electrons between the atoms, as in an electride, count as an atom's unless the density has a maximum there."], "caution": "The crystal's structure or ground state is in some doubt; see the notes after the results.", "values": {"mean_charges_e": {"Sr": 0.87, "Ni": -0.87}, "mean_basin_volumes_Å3": {"Sr": 33.8, "Ni": 22.5}}, "structure": {"cell": {"a": 4.052, "c": 23.732}, "sites": [["Sr", "6c", 0, 0, 0.0844], ["Ni", "6c", 0, 0, 0.3332]], "relaxed_in": "r²SCAN+rVV10", "starting_structure": "a calculated one from the Alexandria database"}, "ground_state": {"method": "r²SCAN+rVV10", "program": "our DFT code", "energy_above_hull_meV_per_atom": 8, "magnetic_order": "antiferromagnetic", "kind_of_order_is_decided_in_this_method": false}, "notes_on_the_results": {"notes": ["The remaining notes are on the crystal's structure and ground state.", "The magnetic order is undecided, since the lowest states are too close to rank with confidence. DFT often gives a metal weak moments that the real one lacks, so this one's may not be real."]}, "run_times": {"this_property": ["Our DFT code, r²SCAN+rVV10 single point with Bader charges (8 atoms, 1,024 k-points, spin-polarised): 52 s on 16 vCPUs (Intel Xeon)."]}}